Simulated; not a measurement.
{"formula": "La2Pd4Sn3Sb", "space_group": "P-4m2", "property": "electric field gradients and quadrupole couplings", "method": {"name": "r²SCAN", "program": "our DFT code", "known_error": "In our tests on 74 crystals, 83 quadrupole couplings of various elements lay typically 10% from the measured ones, and within 25% four times in five, though small ones can be far off."}, "notes": ["The gradients are for atoms at rest. Vzz is the tensor's principal value of largest size. A coupling is the size of eQVzz/h, for the isotope's tabulated quadrupole moment Q (Stone, IAEA, INDC(NDS)-0833, 2021). A site's number counts its element's sites in the structure's order.", "Spin–orbit coupling is left out, which can move the gradients at and beside Sn and Sb. In our tests it moved some heavy elements' by next to nothing, and Bi's in Bi₂Se₃ by over half."], "caution": "Some of these results are doubtful; see the notes after them.", "structure": {"cell": {"a": 4.665, "c": 10.514}, "sites": [["La", "2g", 0, 0.5, 0.2441], ["Pd", "1a", 0, 0, 0], ["Pd", "1b", 0.5, 0.5, 0], ["Pd", "2g", 0, 0.5, 0.6265], ["Sn", "1c", 0.5, 0.5, 0.5], ["Sn", "2g", 0, 0.5, 0.876], ["Sb", "1d", 0, 0, 0.5]], "relaxed_in": "r²SCAN", "starting_structure": "a calculated one from the Alexandria database"}, "values": {"sites": {"La": {"Vzz_1e21_V_per_m2": -2.34, "asymmetry": 0.92, "isotope": "139La", "quadrupole_coupling_size_MHz": 11.6, "highest_NQR_line_MHz": 2.27}, "Pd1": {"Vzz_1e21_V_per_m2": 0.5, "asymmetry": 0.0, "isotope": "105Pd", "quadrupole_coupling_size_MHz": 8.03, "highest_NQR_line_MHz": 2.41}, "Pd2": {"Vzz_1e21_V_per_m2": 0.35, "asymmetry": 0.0, "isotope": "105Pd", "quadrupole_coupling_size_MHz": 5.56, "highest_NQR_line_MHz": 1.67}, "Pd3": {"Vzz_1e21_V_per_m2": 0.54, "asymmetry": 0.04, "isotope": "105Pd", "quadrupole_coupling_size_MHz": 8.63, "highest_NQR_line_MHz": 2.59}, "Sn1": {"Vzz_1e21_V_per_m2": -17.8, "asymmetry": 0.0}, "Sn2": {"Vzz_1e21_V_per_m2": 0.92, "asymmetry": 0.98}, "Sb": {"Vzz_1e21_V_per_m2": -16.7, "asymmetry": 0.0, "Vzz_axis": "along c", "isotope": "121Sb", "quadrupole_coupling_size_MHz": 219, "highest_NQR_line_MHz": 65.6}}}, "ground_state": {"method": "r²SCAN", "program": "our DFT code", "energy_above_hull_meV_per_atom": 46, "magnetic_order": "none"}, "notes_on_the_results": {"notes": ["By Löwdin's projections, Sb's p orbital along the axis of Vzz holds 1.28 electrons, and the two across it 1.08 each on average. These counts move charge from anions to cations, so they compare only between sites with like neighbours, and to about 0.03 electron. In our tests such counts followed large changes of a gradient, but not always those of about 10%.", "The gradient at Pd1, Pd2 and Pd3 is what is left of large parts that cancel. In our repeats of gradients over 0.3 × 10²¹ V/m² that passed our other checks, our DFT code's and VASP's sizes differed by over a quarter at 3 of 36 sites of Pd and 12 of 55 of Pt.", "At La, Pd1, Pd2, Pd3, Sn1 and Sn2, a coarser mesh of k-points may change the gradient by up to a quarter, or by 0.04 × 10²¹ V/m² where it is small.", "Where the asymmetry is near 1, Vzz's sign and axis say little."]}, "run_times": {"this_property": ["Our DFT code, r²SCAN single point with electric field gradients (10 atoms, 1,690 k-points): 31 s on 16 vCPUs (AMD EPYC).", "Our DFT code, r²SCAN single point with electric field gradients (10 atoms, 784 k-points): 65 s on 4 vCPUs (AMD EPYC).", "Our DFT code, r²SCAN single point (10 atoms, 384 k-points): 45 s on 4 vCPUs (AMD EPYC).", "Together these used 16 vCPU-minutes."]}}